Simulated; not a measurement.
{"formula": "ZnScCrO4", "space_group": "Imma", "property": "magnetic ordering temperature, exchange couplings and magnons", "method": {"name": "r²SCAN+U (U = 1 eV on Cr) fit to collinear orders' energies, with a classical Monte Carlo", "program": "The DFT code and UppASD 6.0.2", "known_error": "On oxides and fluorides with a U it was mostly too low, and came within a quarter of the measured ordering temperature for 7 of 9 in our first test but only 1 of 11 in a second, where it gave 0.1 to 2 times the measured one, and it was far too high for a ferromagnetic iodide."}, "notes": ["The couplings are from the energies of collinear orders, with the relaxed crystal held. 15 runs were made, in cells of up to 28 atoms. The k-meshes have 32 to 64 points.", "The Curie–Weiss temperature is much rougher than an ordering temperature, and can have the wrong sign where couplings compete.", "A coupling's neighbours are the number of such pairs that an atom of its first site has, on average.", "With the same couplings, quantum spins S would have mean-field and Curie–Weiss temperatures (S + 1)/S times as large as these classical ones.", "With a U the couplings and magnons may still be too strong. Classical spins order too low, which can hide that in the temperature.", "The remaining notes are on the crystal's structure and ground state.", "In our tests on oxides, the gap in r²SCAN with a U missed measured ones by 0.5 eV on average, and was about as often too wide as too narrow.", "r²SCAN+U can choose the wrong magnetic order, or give one to a crystal that really has none."], "caution": "Some of these results are doubtful; see the notes after them.", "structure": {"cell": {"a": 5.943, "b": 6.125, "c": 8.505}, "sites": [["Zn", "4e", 0, 0.25, 0.6229], ["Sc", "4a", 0, 0, 0], ["Cr", "4c", 0.25, 0.25, 0.25], ["O", "8h", 0, 0.0257, 0.2467], ["O", "8i", 0.2356, 0.25, 0.0149]], "relaxed_in": "r²SCAN+U (U = 1 eV on Cr)", "starting_structure": "a calculated one from the Alexandria database"}, "values": {"neel_temperature_K": 23, "mean_field_temperature_K": 61, "curie_weiss_temperature_K": -70, "model_keeps_the_order": true, "magnon_bandwidth_meV": 11, "fastest_magnon_speed_km_per_s": 4.8, "mean_spins_with_what_they_induce_μB": {"Cr": 3.0}, "chief_couplings": [{"pair": "Cr–Cr", "distance_Å": 2.97, "neighbours": 2, "spins": "opposed", "J_meV": -7.16}, {"pair": "Cr–Cr", "distance_Å": 5.24, "neighbours": 4, "spins": "parallel", "J_meV": -0.07}, {"pair": "Cr–Cr", "distance_Å": 5.94, "neighbours": 2, "spins": "parallel", "J_meV": -0.26}, {"pair": "Cr–Cr", "distance_Å": 6.02, "neighbours": 4, "spins": "opposed", "J_meV": -0.41}, {"pair": "Cr–Cr", "distance_Å": 6.02, "neighbours": 4, "spins": "opposed", "J_meV": -0.3}, {"pair": "Cr–Cr", "distance_Å": 6.13, "neighbours": 2, "spins": "parallel", "J_meV": -0.22}, {"pair": "Cr–Cr", "distance_Å": 6.81, "neighbours": 4, "spins": "opposed", "J_meV": 0.06}]}, "ground_state": {"method": "r²SCAN+U", "program": "dft", "energy_above_hull_meV_per_atom": 35, "magnetic_order": "antiferromagnetic"}, "notes_on_the_results": {"notes": ["They are fitted to E = −Σ J e·e over pairs of unit vectors, so a positive J favours parallel spins. There are 7 couplings, out to 6.8 Å, which take in those of longer bonds. The fit misses the energies by 0.01 meV per spin, where those energies span 17 meV per spin.", "All of one atom's couplings add up to: Cr +15.7 meV. In such a sum each counts as positive where it favours this order. In the model, parallel spins lie 17 meV per spin above this order, with the structure held.", "This order isn't quite stable in the model, but cooling it in UppASD finds nothing that is lower by a thousandth of its energy.", "In one direction its order has next to no stiffness, since its layers or chains are hardly coupled or since couplings cancel, and a lone layer or chain of such spins never quite orders. So the Monte Carlo's figure is only an estimate: the temperature at which the order spreads across the finite sample that was simulated, or across one of its layers. Whether and where the real crystal orders would depend on its anisotropy and on quantum fluctuations, which are left out.", "The magnons are from linear spin-wave theory without anisotropy. The long waves' speed in the slowest direction couldn't be settled."]}, "run_times": {"this_property": ["r²SCAN+U single point, 5 runs (spin-polarised): from 14 s (14 atoms, 4×4×4 k-mesh) to 33 s (28 atoms, 36 k-points) on 4 vCPUs (AMD EPYC), summing to 2.0 min.", "r²SCAN+U single point, 10 runs (28 atoms, 32 k-points, spin-polarised): 9 to 20 s each on 16 vCPUs (AMD EPYC), summing to 2.2 min.", "UppASD, classical Heisenberg Monte Carlo temperature scan with the model's ground state and spin waves (4 spins and 44 couplings per cell, supercells of some thousands of spins): 27 s on 16 vCPUs (Intel Xeon).", "Together these used 51 vCPU-minutes."]}}